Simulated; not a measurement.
{"formula": "CdGa4As4S", "space_group": "R3m", "property": "electric field gradients and quadrupole couplings", "method": {"name": "r²SCAN", "program": "dft", "known_error": "In our tests on 74 crystals, 83 quadrupole couplings of various elements lay typically 10% from the measured ones, and within 25% four times in five, though small ones can be far off."}, "notes": ["The gradients are for atoms at rest. Vzz is the tensor's principal value of largest size. A coupling is the size of eQVzz/h, for the isotope's tabulated quadrupole moment Q (Stone, IAEA, INDC(NDS)-0833, 2021). A site's number counts its element's sites in the structure's order."], "structure": {"cell": {"a": 4.02, "c": 49.759}, "sites": [["Cd", "3a", 0, 0, 0], ["Ga", "3a", 0, 0, 0.1997], ["Ga", "3a", 0, 0, 0.4016], ["Ga", "3a", 0, 0, 0.5984], ["Ga", "3a", 0, 0, 0.8006], ["As", "3a", 0, 0, 0.0521], ["As", "3a", 0, 0, 0.2492], ["As", "3a", 0, 0, 0.4512], ["As", "3a", 0, 0, 0.8502], ["S", "3a", 0, 0, 0.6448]], "relaxed_in": "r²SCAN", "starting_structure": "a calculated one from the Materials Project"}, "values": {"sites": {"Cd": {"Vzz_1e21_V_per_m2": -8.76, "asymmetry": 0.0}, "Ga1": {"Vzz_1e21_V_per_m2": 0.84, "asymmetry": 0.0, "isotope": "69Ga", "quadrupole_coupling_size_MHz": 3.45, "highest_NQR_line_MHz": 1.73}, "Ga2": {"Vzz_1e21_V_per_m2": 0.91, "asymmetry": 0.0, "isotope": "69Ga", "quadrupole_coupling_size_MHz": 3.75, "highest_NQR_line_MHz": 1.87}, "Ga3": {"Vzz_1e21_V_per_m2": 2.4, "asymmetry": 0.0, "isotope": "69Ga", "quadrupole_coupling_size_MHz": 9.92, "highest_NQR_line_MHz": 4.96}, "Ga4": {"Vzz_1e21_V_per_m2": 1.0, "asymmetry": 0.0, "isotope": "69Ga", "quadrupole_coupling_size_MHz": 4.15, "highest_NQR_line_MHz": 2.08}, "As1": {"Vzz_1e21_V_per_m2": -1.52, "asymmetry": 0.0, "Vzz_axis": "along c (towards a neighbouring Cd)", "isotope": "75As", "quadrupole_coupling_size_MHz": 11.4, "highest_NQR_line_MHz": 5.7}, "As2": {"Vzz_1e21_V_per_m2": -1.67, "asymmetry": 0.0, "Vzz_axis": "along c (towards a neighbouring Ga)", "isotope": "75As", "quadrupole_coupling_size_MHz": 12.6, "highest_NQR_line_MHz": 6.29}, "As3": {"Vzz_1e21_V_per_m2": -1.56, "asymmetry": 0.0, "Vzz_axis": "along c (towards a neighbouring Ga)", "isotope": "75As", "quadrupole_coupling_size_MHz": 11.7, "highest_NQR_line_MHz": 5.86}, "As4": {"Vzz_1e21_V_per_m2": -1.53, "asymmetry": 0.0, "Vzz_axis": "along c (towards a neighbouring Ga)", "isotope": "75As", "quadrupole_coupling_size_MHz": 11.5, "highest_NQR_line_MHz": 5.77}, "S": {"Vzz_1e21_V_per_m2": 5.86, "asymmetry": 0.0, "isotope": "33S", "quadrupole_coupling_size_MHz": 9.84, "highest_NQR_line_MHz": 4.92}}}, "ground_state": {"method": "r²SCAN", "program": "dft", "energy_above_hull_meV_per_atom": 7, "magnetic_order": "none"}, "notes_on_the_results": {"notes": ["By Löwdin's projections, As2's p orbital along the axis of Vzz holds 1.22 electrons, and the two across it 1.21 each on average; As3's p orbital along the axis of Vzz holds 1.23 electrons, and the two across it 1.20 each on average; As4's p orbital along the axis of Vzz holds 1.22 electrons, and the two across it 1.20 each on average. These counts move charge from anions to cations, so they compare only between sites with like neighbours, and to about 0.03 electron. So small an imbalance says little about the gradient.", "The remaining notes are on the crystal's structure and ground state.", "At its size, the gap in r²SCAN is typically 20 to 40% too narrow, by our tests, and can be under half the real one."]}, "run_times": {"this_property": ["r²SCAN single point with electric field gradients (10 atoms, 196 k-points): 9 s on 4 vCPUs (AMD EPYC).", "r²SCAN single point (10 atoms, 196 k-points): 11 s on 4 vCPUs (AMD EPYC).", "Together these used 80 vCPU-seconds."]}}